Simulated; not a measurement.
{"series": "GaN with 2 Zn on cation sites and 2 X on cation sites, in a cell of 48 formula units, stress-free", "what_changes": "the element X", "about": "These values are gathered from the members' own records, and the series may have further members that aren't given here. A pair of members is compared in the methods that have both. The methods disagree on it if two put it in opposite orders, each by more than any stated margin, and it's otherwise too close to tell if one is within that margin. Signs are counted likewise. A percentage is null where the mean size is within the margin. Agreement between methods doesn't show that they're right.", "quantities": [{"quantity": "the rock salt phase's energy over the wurtzite phase's, in meV per formula unit", "methods_and_checks": ["DFT, from structures that the learned potential PET-MAD proposed. Each semilocal functional has its own relaxations, and any other method is a single point on those of r²SCAN+rVV10. Rock salt's cations are always quasi-random. The nearest checks against measurements follow, for r²SCAN+rVV10. The dopant's share past which rock salt is lower than wurtzite, against where it first appears in films: 33% off on 4 values (mark 25%). This missed our marks. It's 49% against 35 to 40% in AlScN, 37% against 58% in ZnMgO, and 19% against 30% in AlCrN."], "members": [{"member": "Ti", "r²SCAN+rVV10": 812.4, "r²SCAN": 868.0, "PBEsol": 783.4, "LDA": 799.5, "HSE06": 876.6}, {"member": "Zr", "r²SCAN+rVV10": 795.9, "r²SCAN": 851.4, "PBEsol": 765.1, "LDA": 781.7, "HSE06": 857.3}, {"member": "Hf", "r²SCAN+rVV10": 796.6, "r²SCAN": 852.4, "PBEsol": 767.7, "LDA": 785.0, "HSE06": 857.9}, {"member": "Si", "r²SCAN+rVV10": 881.9, "r²SCAN": 936.3, "PBEsol": 843.5, "LDA": 863.2, "HSE06": 940.1}, {"member": "Ge", "r²SCAN+rVV10": 874.8, "r²SCAN": 930.0, "PBEsol": 842.0, "LDA": 861.7, "HSE06": 938.1}, {"member": "Sn", "r²SCAN+rVV10": 846.8, "r²SCAN": 902.4, "PBEsol": 820.0, "LDA": 839.4, "HSE06": 911.8}], "agreement": {"margin": 2.0, "all methods": {"on_each_member's_sign": {"agree": 6, "disagree": 0}, "on_each_pair's_order": {"agree": 13, "disagree": 0, "too_close_to_tell": 2}}, "r²SCAN against r²SCAN+rVV10": {"on_each_member's_sign": {"agree": 6, "disagree": 0}, "on_each_pair's_order": {"agree": 14, "disagree": 0, "too_close_to_tell": 1}, "mean_difference": 55.4, "mean_absolute_difference_as_percent_of_the_mean_size": 6.6, "mean_absolute_difference_in_changes_between_members_as_percent_of_their_mean_size": 1.2}, "PBEsol against r²SCAN+rVV10": {"on_each_member's_sign": {"agree": 6, "disagree": 0}, "on_each_pair's_order": {"agree": 13, "disagree": 0, "too_close_to_tell": 2}, "mean_difference": -31.1, "mean_absolute_difference_as_percent_of_the_mean_size": 3.7, "mean_absolute_difference_in_changes_between_members_as_percent_of_their_mean_size": 10.2}, "LDA against r²SCAN+rVV10": {"on_each_member's_sign": {"agree": 6, "disagree": 0}, "on_each_pair's_order": {"agree": 13, "disagree": 0, "too_close_to_tell": 2}, "mean_difference": -13.0, "mean_absolute_difference_as_percent_of_the_mean_size": 1.6, "mean_absolute_difference_in_changes_between_members_as_percent_of_their_mean_size": 9.2}, "HSE06 against r²SCAN+rVV10": {"on_each_member's_sign": {"agree": 6, "disagree": 0}, "on_each_pair's_order": {"agree": 13, "disagree": 0, "too_close_to_tell": 2}, "mean_difference": 62.2, "mean_absolute_difference_as_percent_of_the_mean_size": 7.5, "mean_absolute_difference_in_changes_between_members_as_percent_of_their_mean_size": 6.4}}}, {"quantity": "the wurtzite phase's gap, in eV", "methods_and_checks": ["DFT, from structures that the learned potential PET-MAD proposed. Each semilocal functional has its own relaxations, and any other method is a single point on those of r²SCAN+rVV10. The gap counts a defect's level. The nearest checks against measurements follow. The HSE06 gap, against AlScN, AlBN, AlYN and ZnMgO films: 12% off on 13 values (mark 10%); the changes are 39% off; 7 of 8 go the right way. This missed our marks."], "members": [{"member": "Ti", "r²SCAN+rVV10": 2.3, "r²SCAN": 2.3, "PBEsol": 1.84, "LDA": 2.06, "HSE06": 3.22}, {"member": "Zr", "r²SCAN+rVV10": 2.21, "r²SCAN": 2.21, "PBEsol": 1.76, "LDA": 1.98, "HSE06": 3.12}, {"member": "Hf", "r²SCAN+rVV10": 2.21, "r²SCAN": 2.2, "PBEsol": 1.75, "LDA": 1.97, "HSE06": 3.11}, {"member": "Si", "r²SCAN+rVV10": 2.22, "r²SCAN": 2.22, "PBEsol": 1.75, "LDA": 1.98, "HSE06": 3.15}, {"member": "Ge", "r²SCAN+rVV10": 2.11, "r²SCAN": 2.1, "PBEsol": 1.64, "LDA": 1.87, "HSE06": 3.03}, {"member": "Sn", "r²SCAN+rVV10": 1.94, "r²SCAN": 1.94, "PBEsol": 1.49, "LDA": 1.69, "HSE06": 2.85}], "agreement": {"margin": 0.03, "all methods": {"on_each_member's_sign": {"agree": 6, "disagree": 0}, "on_each_pair's_order": {"agree": 12, "disagree": 0, "too_close_to_tell": 3}}, "r²SCAN against r²SCAN+rVV10": {"on_each_member's_sign": {"agree": 6, "disagree": 0}, "on_each_pair's_order": {"agree": 12, "disagree": 0, "too_close_to_tell": 3}, "mean_difference": -0.00333, "mean_absolute_difference_as_percent_of_the_mean_size": 0.2, "mean_absolute_difference_in_changes_between_members_as_percent_of_their_mean_size": 3.8}, "PBEsol against r²SCAN+rVV10": {"on_each_member's_sign": {"agree": 6, "disagree": 0}, "on_each_pair's_order": {"agree": 12, "disagree": 0, "too_close_to_tell": 3}, "mean_difference": -0.46, "mean_absolute_difference_as_percent_of_the_mean_size": 21.2, "mean_absolute_difference_in_changes_between_members_as_percent_of_their_mean_size": 7.5}, "LDA against r²SCAN+rVV10": {"on_each_member's_sign": {"agree": 6, "disagree": 0}, "on_each_pair's_order": {"agree": 12, "disagree": 0, "too_close_to_tell": 3}, "mean_difference": -0.24, "mean_absolute_difference_as_percent_of_the_mean_size": 11.1, "mean_absolute_difference_in_changes_between_members_as_percent_of_their_mean_size": 4.7}, "HSE06 against r²SCAN+rVV10": {"on_each_member's_sign": {"agree": 6, "disagree": 0}, "on_each_pair's_order": {"agree": 12, "disagree": 0, "too_close_to_tell": 3}, "mean_difference": 0.915, "mean_absolute_difference_as_percent_of_the_mean_size": 42.3, "mean_absolute_difference_in_changes_between_members_as_percent_of_their_mean_size": 8.9}}}, {"quantity": "the barrier to uniform reversal by the layered hexagonal structure, in meV per formula unit", "methods_and_checks": ["DFT, from structures that the learned potential PET-MAD proposed. Each semilocal functional has its own relaxations, and any other method is a single point on those of r²SCAN+rVV10. A barrier is its top over the starting state, so it leaves out the larger climb from any lower structure on the way. Barriers have no measured values. The nearest checks against measurements follow, for r²SCAN+rVV10. The steepest slope of a uniform reversal's energy against its polarisation, in stress-free cells, against alloy films' coercive fields: 4.0 times as large on 9 values (mark 50%). This missed our marks. In clamped AlScN it's 6 times. Films switch by nuclei and moving walls. That slope's relative changes, against those of coercive fields: the changes are 39% off; 12 of 14 go the right way. This met our marks."], "members": [{"member": "Ti", "r²SCAN+rVV10": 436.1, "r²SCAN": 442.3, "PBEsol": 414.3, "LDA": 430.1, "HSE06": 437.9}, {"member": "Zr", "r²SCAN+rVV10": 427.0, "r²SCAN": 432.9, "PBEsol": 405.5, "LDA": 421.5, "HSE06": 426.9}, {"member": "Hf", "r²SCAN+rVV10": 429.3, "r²SCAN": 435.3, "PBEsol": 408.4, "LDA": 424.6, "HSE06": 429.3}, {"member": "Si", "r²SCAN+rVV10": 486.5, "r²SCAN": 492.1, "PBEsol": 460.6, "LDA": 478.7, "HSE06": 486.6}, {"member": "Ge", "r²SCAN+rVV10": 480.5, "r²SCAN": 486.0, "PBEsol": 457.1, "LDA": 475.3, "HSE06": 481.0}, {"member": "Sn", "r²SCAN+rVV10": 462.3, "r²SCAN": 467.5, "PBEsol": 441.9, "LDA": 459.9, "HSE06": 462.8}], "agreement": {"margin": 2.0, "all methods": {"on_each_member's_sign": {"agree": 6, "disagree": 0}, "on_each_pair's_order": {"agree": 15, "disagree": 0}}, "r²SCAN against r²SCAN+rVV10": {"on_each_member's_sign": {"agree": 6, "disagree": 0}, "on_each_pair's_order": {"agree": 15, "disagree": 0}, "mean_difference": 5.73, "mean_absolute_difference_as_percent_of_the_mean_size": 1.3, "mean_absolute_difference_in_changes_between_members_as_percent_of_their_mean_size": 1.4}, "PBEsol against r²SCAN+rVV10": {"on_each_member's_sign": {"agree": 6, "disagree": 0}, "on_each_pair's_order": {"agree": 15, "disagree": 0}, "mean_difference": -22.3, "mean_absolute_difference_as_percent_of_the_mean_size": 4.9, "mean_absolute_difference_in_changes_between_members_as_percent_of_their_mean_size": 7.4}, "LDA against r²SCAN+rVV10": {"on_each_member's_sign": {"agree": 6, "disagree": 0}, "on_each_pair's_order": {"agree": 15, "disagree": 0}, "mean_difference": -5.27, "mean_absolute_difference_as_percent_of_the_mean_size": 1.2, "mean_absolute_difference_in_changes_between_members_as_percent_of_their_mean_size": 6.5}, "HSE06 against r²SCAN+rVV10": {"on_each_member's_sign": {"agree": 6, "disagree": 0}, "on_each_pair's_order": {"agree": 15, "disagree": 0}, "mean_difference": 0.467, "mean_absolute_difference_as_percent_of_the_mean_size": 0.1, "mean_absolute_difference_in_changes_between_members_as_percent_of_their_mean_size": 2.4}}}, {"quantity": "the barrier on the lowest free path found, in meV per formula unit", "methods_and_checks": ["DFT, from structures that the learned potential PET-MAD proposed. Each semilocal functional has its own relaxations, and any other method is a single point on those of r²SCAN+rVV10. A barrier is its top over the starting state, so it leaves out the larger climb from any lower structure on the way. On a free path the rows of atoms needn't reverse in step, so its barrier depends on the cell's size. The main method is r²SCAN+rVV10. The other methods have only the saddle that is highest in the main one. Barriers have no measured values. The nearest checks against measurements follow, for r²SCAN+rVV10. The steepest slope of a uniform reversal's energy against its polarisation, in stress-free cells, against alloy films' coercive fields: 4.0 times as large on 9 values (mark 50%). This missed our marks. In clamped AlScN it's 6 times. Films switch by nuclei and moving walls. That slope's relative changes, against those of coercive fields: the changes are 39% off; 12 of 14 go the right way. This met our marks."], "members": [{"member": "Ti", "r²SCAN+rVV10": 118.2, "r²SCAN": 112.2, "PBEsol": 110.7, "LDA": 118.0, "HSE06": 108.6}, {"member": "Zr", "r²SCAN+rVV10": 116.3, "r²SCAN": 109.8, "PBEsol": 109.1, "LDA": 116.9, "HSE06": 106.0}, {"member": "Hf", "r²SCAN+rVV10": 116.6, "r²SCAN": 110.1, "PBEsol": 109.3, "LDA": 117.1, "HSE06": 106.3}, {"member": "Si", "r²SCAN+rVV10": 120.9, "r²SCAN": 114.7, "PBEsol": 113.4, "LDA": 121.2, "HSE06": 111.2}, {"member": "Ge", "r²SCAN+rVV10": 121.3, "r²SCAN": 115.2, "PBEsol": 113.1, "LDA": 120.8, "HSE06": 111.9}, {"member": "Sn", "r²SCAN+rVV10": 115.2, "r²SCAN": 109.0, "PBEsol": 108.1, "LDA": 115.9, "HSE06": 105.2}], "agreement": {"margin": 2.0, "all methods": {"on_each_member's_sign": {"agree": 6, "disagree": 0}, "on_each_pair's_order": {"agree": 9, "disagree": 0, "too_close_to_tell": 6}}, "r²SCAN against r²SCAN+rVV10": {"on_each_member's_sign": {"agree": 6, "disagree": 0}, "on_each_pair's_order": {"agree": 9, "disagree": 0, "too_close_to_tell": 6}, "mean_difference": -6.25, "mean_absolute_difference_as_percent_of_the_mean_size": 5.3, "mean_absolute_difference_in_changes_between_members_as_percent_of_their_mean_size": 8.1}, "PBEsol against r²SCAN+rVV10": {"on_each_member's_sign": {"agree": 6, "disagree": 0}, "on_each_pair's_order": {"agree": 9, "disagree": 0, "too_close_to_tell": 6}, "mean_difference": -7.47, "mean_absolute_difference_as_percent_of_the_mean_size": 6.3, "mean_absolute_difference_in_changes_between_members_as_percent_of_their_mean_size": 14.4}, "LDA against r²SCAN+rVV10": {"on_each_member's_sign": {"agree": 6, "disagree": 0}, "on_each_pair's_order": {"agree": 9, "disagree": 0, "too_close_to_tell": 6}, "mean_difference": 0.233, "mean_absolute_difference_as_percent_of_the_mean_size": 0.4, "mean_absolute_difference_in_changes_between_members_as_percent_of_their_mean_size": 18.7}, "HSE06 against r²SCAN+rVV10": {"on_each_member's_sign": {"agree": 6, "disagree": 0}, "on_each_pair's_order": {"agree": 9, "disagree": 0, "too_close_to_tell": 6}, "mean_difference": -9.88, "mean_absolute_difference_as_percent_of_the_mean_size": 8.4, "mean_absolute_difference_in_changes_between_members_as_percent_of_their_mean_size": 15.0}}}, {"quantity": "the polarisation that reverses by the layered hexagonal structure, in μC/cm²", "methods_and_checks": ["DFT, from structures that the learned potential PET-MAD proposed. Each semilocal functional has its own relaxations, and any other method is a single point on those of r²SCAN+rVV10. The nearest checks against measurements follow, for r²SCAN+rVV10. The polarisation, against the remanent one of AlScN, AlBN, AlYN, AlGdN, GaScN and ZnMgO films: 7% off on 15 values (mark 10%); the changes are 37% off; 6 of 6 go the right way. This met our marks."], "members": [{"member": "Ti", "r²SCAN+rVV10": 133.3, "r²SCAN": 132.6, "PBEsol": 133.0, "LDA": 135.7}, {"member": "Zr", "r²SCAN+rVV10": 131.4, "r²SCAN": 130.8, "PBEsol": 131.2, "LDA": 133.8}, {"member": "Hf", "r²SCAN+rVV10": 131.8, "r²SCAN": 131.1, "PBEsol": 131.5, "LDA": 134.2}, {"member": "Si", "r²SCAN+rVV10": 135.0, "r²SCAN": 134.3, "PBEsol": 134.6, "LDA": 137.4}, {"member": "Ge", "r²SCAN+rVV10": 134.3, "r²SCAN": 133.6, "PBEsol": 133.9, "LDA": 136.7}, {"member": "Sn", "r²SCAN+rVV10": 132.7, "r²SCAN": 132.0, "PBEsol": 132.3, "LDA": 135.1}], "agreement": {"margin": 0.3, "all methods": {"on_each_member's_sign": {"agree": 6, "disagree": 0}, "on_each_pair's_order": {"agree": 14, "disagree": 0, "too_close_to_tell": 1}}, "r²SCAN against r²SCAN+rVV10": {"on_each_member's_sign": {"agree": 6, "disagree": 0}, "on_each_pair's_order": {"agree": 14, "disagree": 0, "too_close_to_tell": 1}, "mean_difference": -0.683, "mean_absolute_difference_as_percent_of_the_mean_size": 0.5, "mean_absolute_difference_in_changes_between_members_as_percent_of_their_mean_size": 1.9}, "PBEsol against r²SCAN+rVV10": {"on_each_member's_sign": {"agree": 6, "disagree": 0}, "on_each_pair's_order": {"agree": 14, "disagree": 0, "too_close_to_tell": 1}, "mean_difference": -0.333, "mean_absolute_difference_as_percent_of_the_mean_size": 0.3, "mean_absolute_difference_in_changes_between_members_as_percent_of_their_mean_size": 5.4}, "LDA against r²SCAN+rVV10": {"on_each_member's_sign": {"agree": 6, "disagree": 0}, "on_each_pair's_order": {"agree": 15, "disagree": 0}, "mean_difference": 2.4, "mean_absolute_difference_as_percent_of_the_mean_size": 1.8, "mean_absolute_difference_in_changes_between_members_as_percent_of_their_mean_size": 0.0}}}]}